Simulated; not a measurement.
{"step": "CH2CH(CH2)O* + O* → CH2CH(CH)O* + OH*", "face": "Rh(211)", "about": "Part of a network of reactions for the thermal atomic layer deposition of Rh on itself. The slab was cut from the crystal at rev-vdW-DF2's lattice (a = 3.811 Å), and is 8.4 Å thick, with its lowest 50% of atoms held. It has (111) terraces three atoms wide, between (100) steps. In rev-vdW-DF2's tests of this slab with Cl, CO and an adatom, a finer k-mesh than the energies' moved an energy of adsorption by up to 0.02 eV (1.3%), a wider cell (where the site was the same) by 0.006 eV (0.4%), and more held layers by 0.03 eV (1.7%), where the percentages are of those energies' mean size. The clean slab has no moment in rev-vdW-DF2, but r²SCAN+rVV10 has a magnetic state that is 2 meV an atom lower, which isn't used.", "method": "Plane-wave PAW DFT in our DFT code. rev-vdW-DF2 made the structures and vibrations, from starts that learned potentials proposed, and r²SCAN+rVV10, optB88-vdW and RPBE are single points on those structures. optB88-vdW is close kin to rev-vdW-DF2, so their agreement shows little, and RPBE has no dispersion, so it binds large fragments too weakly. A star marks what is adsorbed. Each fragment is alone in its cell on a clean face, where a film that grows is crowded and rough. Energies are electronic, with no zero-point energy unless they say so. The slab is Rh72, with its lowest 36 atoms held, in a cell of 1.07 nm² by 25 Å, with a dipole correction. Its k-mesh is 2×2 shifted for structures and 3×3 for energies, which are extrapolated from a Gaussian smearing of 0.2 eV. Each energy had a search for lower electronic states. rev-vdW-DF2's also tested for a magnet, and the other methods have spin only where it found one. Wavenumbers are with the slab held still, so by the reduced mass the stretch of a bond to one of its atoms is too low, by up to about half where that atom is much the lighter. Reactants and products are each at their lowest found, and apart, from runs that aren't among those timed here. Atoms count as bonded within 1.22 times the sum of their covalent radii plus 0.1 Å, and hollows of different stacking aren't told apart.", "search": "The learned potential PET-MAD began 18 scans and 40 guesses with the bonds half made, and refined the lowest, which it also tried at 24 other places. Another learned potential climbed from 32 copies of the lowest tops. DFT tried 2 of the lowest paths, and a lower one may exist. Moves between sites and conformers are taken to be faster than the step. One calculator jumped between all these structures, which is the likely cause of any warning on its trajectory's energy.", "known_errors": ["Against 15 barriers of small molecules on Ru, Rh, Ir and NiAl, derived from measurements (three are those of functionals that match molecular beams, one of them RPBE), the mean absolute error was 0.41 eV (46% of the mean size) in rev-vdW-DF2, 0.50 (55%) in r²SCAN+rVV10, 0.35 (39%) in optB88-vdW and 0.16 (18%) in RPBE. On average rev-vdW-DF2 put the 7 from the gas 0.56 eV (77%) too low, the 5 splittings on the surface 0.29 eV (31%) too low and the 3 recombinations 0.28 eV (22%) too high. In rev-vdW-DF2, 29 differences between them of over 0.2 eV (0.87 on average) were 58% off, and 86% had the right sign. So rev-vdW-DF2 missed our pass mark (0.2 eV and 25%, with differences under 50% off and 85% right in sign). RPBE met it. Trends between faces are barely tested. No measured case had a halogen, a precursor or a large ligand, or was on Mo or a silicide.", "A random 162 steps were searched again on PET-MAD alone, about three times as hard and from another seed. In rev-vdW-DF2 its top was over 0.1 eV lower (about 14% of a typical barrier) in 24, and that much higher in 11. Only 10 of the lower ones were converged saddles that lead to the products, and those were at most 0.5 eV lower.", "As a test of the program alone, VASP made r²SCAN+rVV10 single points on the same structures for 1099 steps of smaller fragments without spin. Its barriers differed from our DFT code's by a mean 0.004 eV (0.6% of their mean size), and by at most 0.03."], "outcome": "The top is a saddle that was converged on DFT's forces, with a negative curvature along its mode. DFT relaxations from its two sides gave the structures before and after it. Those could stop at 0.05 eV/Å, so either may be a shelf and no true minimum.", "top_above_the_reactants_eV": {"rev-vdW-DF2": 1.18, "r²SCAN+rVV10": 1.27, "optB88-vdW": 1.2, "RPBE": 1.35, "range": "0.17 eV, 14% of their mean size (0.09 eV without RPBE)"}, "reaction_energy_eV": {"rev-vdW-DF2": -0.51, "r²SCAN+rVV10": -0.7, "optB88-vdW": -0.44, "RPBE": -0.15, "range": "0.55 eV, 122% of their mean size (0.26 eV without RPBE)", "signs": "agree"}, "rates": {"about": "By transition-state theory, at kT/h over the highest in free energy of the top and the two sides, with no tunnelling, diffusion or count of equivalent paths. Where two fragments meet, a constant is per site, and is to be multiplied by both coverages. The adsorbate's atoms vibrate harmonically on a rigid slab, with imaginary modes and those under 50 cm⁻¹ raised to that, which understates the entropy of what is loosely bound.", "°C": [200, 300, 400], "forward": {"rev-vdW-DF2_zero_point_change_to_the_top_eV": -0.18, "rev-vdW-DF2_prefactor_over_the_top_at_300_°C_per_s": "5.3e+12", "log10_rate_constant_per_s": {"rev-vdW-DF2": [2.0, 3.9, 5.3], "r²SCAN+rVV10": [1.0, 3.1, 4.6], "optB88-vdW": [1.8, 3.8, 5.1], "RPBE": [0.2, 2.4, 4.0], "range": [1.8, 1.5, 1.3], "range_without_RPBE": [1.0, 0.8, 0.7]}}, "backward": {"rev-vdW-DF2_zero_point_change_to_the_top_eV": -0.17, "rev-vdW-DF2_prefactor_over_the_top_at_300_°C_per_s": "8.1e+12", "log10_rate_constant_per_s": {"rev-vdW-DF2": [-3.3, -0.4, 1.6], "r²SCAN+rVV10": [-6.3, -2.9, -0.5], "optB88-vdW": [-2.8, 0.0, 2.0], "RPBE": [-1.2, 1.3, 3.1], "range": [5.1, 4.2, 3.6], "range_without_RPBE": [3.5, 2.9, 2.5]}}}, "in_rev-vdW-DF2": {"apart": {"CH2CH(CH2)O*": "C to 1 Rh (×2); O to 2 Rh", "O*": "O to 2 Rh", "CH2CH(CH)O*": "C to 2 Rh; C to 1 Rh; O to 2 Rh", "OH*": "O to 2 Rh"}, "along_the_path": {"before": {"eV_against_the_top_on_the_structures_mesh": -1.12, "parting_C1–H3_Å": 1.1, "forming_H3–O10_Å": 2.59, "bonded": "C to 1 Rh (×2); O to 1 Rh; O to 2 Rh"}, "top": {"eV_against_the_top_on_the_structures_mesh": 0.0, "parting_C1–H3_Å": 1.48, "forming_H3–O10_Å": 1.2, "bonded": "C to 1 Rh (×2); O to 1 Rh; O to 2 Rh"}, "after": {"eV_against_the_top_on_the_structures_mesh": -0.58, "parting_C1–H3_Å": 2.88, "forming_H3–O10_Å": 0.98, "bonded": "C to 1 Rh (×2); O to 1 Rh; O to 2 Rh"}}, "at_the_top": {"bonds_to_the_slab_Å": {"C1–Rh(s)": [1.98], "C6–Rh(s)": [2.1], "O9–Rh(s)": [1.94], "O10–Rh(s)": [2.0, 2.01]}, "own_bonds_Å": {"C1–C4": 1.52, "C4–C6": 1.52, "C4–O9": 1.45, "H3–O10": 1.2}, "bader_charge_e": -1.14, "bader_charges_e": {"C1": -0.28, "C4": 0.47, "C6": -0.12, "O9": -0.85, "O10": -0.86}, "work_function_eV": {"clean": 5.15, "with_it": 5.2}, "d_band_centre_of_the_bonded_atoms_when_clean_eV": -1.7, "largest_move_of_a_slab_atom_Å": 0.15, "wavenumbers_cm-1": "1553i 109 147 170 280 318 381 413 419 463 503 551 652 668 777 800 837 970 997 1045 1057 1114 1196 1225 1226 1370 2821 2915 2917 2978", "structure_Å": "C1 0.00 0.00 1.21; H2 0.79 -0.54 1.77; H3 -0.97 -1.11 1.14; C4 -0.55 1.22 1.94; H5 -0.64 1.01 3.03; C6 -1.88 1.70 1.39; H7 -2.23 2.59 1.93; H8 -2.65 0.91 1.44; O9 0.44 2.27 1.84; O10 -1.68 -2.08 1.17; Rh(s) 0.46 0.45 -0.65; Rh(s) -1.65 2.20 -0.64; Rh(s) 0.78 2.99 0.07; Rh(s) -3.35 -2.01 0.08; Rh(s) -1.21 -3.71 0.09"}}, "run_times": ["a search for a fragment's poses with the learned potential PET-MAD (81 atoms): 417 s on 16 vCPUs (AMD EPYC).", "a search for a step's saddles with the learned potential PET-MAD (82 atoms): 1,035 s on 16 vCPUs (Intel Xeon).", "rev-vdW-DF2 search for a saddle and its ends in our DFT code, with the learned potential PET-MAD choosing the steps (82 atoms): 1,778 s on 16 vCPUs (Intel Xeon).", "rev-vdW-DF2 relaxation of a slab in our DFT code (72 atoms): 34 s on 16 vCPUs (AMD EPYC).", "rev-vdW-DF2 single point on a slab in our DFT code, with a search for lower electronic states, 3 runs (72 to 82 atoms): 25 to 741 s each on 16 vCPUs (AMD EPYC, Intel Xeon).", "r²SCAN+rVV10 single point on a slab in our DFT code, with a search for lower electronic states, 2 runs (72 to 82 atoms): 122 to 178 s each on 16 vCPUs (AMD EPYC).", "optB88-vdW single point on a slab in our DFT code, with a search for lower electronic states, 2 runs (72 to 82 atoms): 38 to 88 s each on 16 vCPUs (AMD EPYC, Intel Xeon).", "RPBE single point on a slab in our DFT code, with a search for lower electronic states, 2 runs (72 to 82 atoms): 29 to 106 s each on 16 vCPUs (AMD EPYC).", "searches for saddles and their ends with a learned potential, and not DFT (82 atoms): 16 s on one shared H100.", "rev-vdW-DF2 force constants of an adsorbate by finite differences in our DFT code, 2 runs (82 atoms): 509 to 671 s each on 16 vCPUs (AMD EPYC)."]}